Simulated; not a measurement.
{"formula": "TiCo4Si2", "space_group": "P4_2/mnm", "property": "electric field gradients and quadrupole couplings", "method": {"name": "r²SCAN", "program": "dft", "known_error": "In our tests on 74 crystals, none a known magnet or with a U, 83 quadrupole couplings lay typically 10% from the measured ones, but small ones can be far off, and in four salts with nearly degenerate d orbitals Fe's Mössbauer splittings were mostly 1.6 to 3 times too large."}, "notes": ["The gradients are for atoms at rest. Vzz is the tensor's principal value of largest size. A coupling is the size of eQVzz/h, for the isotope's tabulated quadrupole moment Q (Stone, IAEA, INDC(NDS)-0833, 2021).", "The gradients are those of the magnetic state, whose order, uneven filling of the orbitals or slight distortion can give a site a gradient or an asymmetry that the structure's symmetry forbids. Where it makes a site's atoms differ, the largest is given. An NQR line leaves out the hyperfine field of that order, which would split it.", "The remaining notes are on the crystal's structure and ground state.", "r²SCAN puts the magnetic metals Cr, Fe and Co too low in energy beside many of their compounds, so one that has been made can seem unstable, most of all where that element is among its competing phases.", "r²SCAN can give a metal moments that are too large, or that the real one lacks, and can choose the wrong order."], "caution": "Some of these results are doubtful; see the notes after them.", "structure": {"cell": {"a": 6.702, "c": 3.759}, "sites": [["Ti", "2a", 0, 0, 0], ["Co", "8i", 0.1506, 0.5968, 0], ["Si", "4f", 0.2872, 0.2872, 0]], "relaxed_in": "r²SCAN", "starting_structure": "a guess, made by putting other elements into a structure that a learned potential had relaxed, and scaling its cell"}, "values": {"sites": {"Ti": {"Vzz_1e21_V_per_m2": 2.5, "asymmetry": 0.11, "isotope": "49Ti", "quadrupole_coupling_size_MHz": 14.9, "highest_NQR_line_MHz": 3.19}, "Co": {"Vzz_1e21_V_per_m2": -1.3, "asymmetry": 0.99, "isotope": "59Co", "quadrupole_coupling_size_MHz": 13.2, "highest_NQR_line_MHz": 2.52}, "Si": {"Vzz_1e21_V_per_m2": 1.89, "asymmetry": 0.76}}}, "ground_state": {"method": "r²SCAN", "program": "dft", "energy_above_hull_meV_per_atom": 145, "magnetic_order": "ferromagnetic"}, "notes_on_the_results": {"notes": ["By Löwdin's projections, Co's d orbitals hold 7.84 electrons, and dxy + dx²−y² − (dxz + dyz)/2 − dz² is −0.02, with z along the axis of Vzz. These counts move charge from anions to cations, so they compare only between sites with like neighbours, and to about 0.03 electron. A positive imbalance makes Vzz more positive, but uneven p orbitals, which aren't counted, often outweigh it.", "At Ti and Si, a coarser mesh of k-points may change the gradient by up to a quarter, or by 0.04 × 10²¹ V/m² where it is small.", "Where the asymmetry is near 1, Vzz's sign and axis say little."]}, "run_times": {"this_property": ["r²SCAN single point with electric field gradients, 2 runs (14 atoms, spin-polarised): 16 s (504 k-points) and 50 s (1,078 k-points) on 16 vCPUs (AMD EPYC).", "r²SCAN single point (14 atoms, 504 k-points, spin-polarised): 28 s on 16 vCPUs (AMD EPYC).", "Together these used 25 vCPU-minutes."]}}